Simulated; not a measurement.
{"formula": "Sc2Mo4Si5", "space_group": "Ibam", "property": "relaxed structure and formation energy", "method": {"name": "r²SCAN", "program": "dft", "known_error": "On alloys and other crystals with few anions or none in our tests, it missed measured formation enthalpies by 0.05 eV per atom and volumes by 1.5% on average. Its competing phases and elements may have used any of our builds. Put on one zero, their energies agreed within 0.13 meV per atom in nine of ten, but about one magnetic run in fifty ended in another state."}, "notes": ["A learned potential took the relaxation's first steps, and DFT finished it. No distortion of lower symmetry was looked for, except any that an order of spins or orbitals brings, so the crystal may be unstable against one.", "The hull is built from a list of measured and predicted phases of these elements, in the same method. Most of those were relaxed by a learned potential and then loosely by DFT, which in a few left the potential's cell as it was.", "In our tests the cohesive energies of 22 transition metals missed by 0.4 eV per atom on average, and a compound carries its elements' errors in proportion.", "The states at the Fermi level are averaged over about 0.1 eV.", "A label such as Mo1 counts that element's sites, in the structure's order.", "The formation energy is relative to hcp Sc (ferromagnetic in r²SCAN, unlike the real metal; the moments lower that metal by about 40 meV per Sc atom), bcc Mo and diamond Si.", "Our list of phases has no other structure of this formula, so none was compared."], "structure": {"cell": {"a": 7.825, "b": 16.678, "c": 5.116}, "sites": [["Sc", "8j", 0.1201, 0.1422, 0], ["Mo", "8g", 0, 0.3092, 0.25], ["Mo", "8j", 0.2468, 0.4381, 0], ["Si", "4a", 0, 0, 0.25], ["Si", "8j", 0.0786, 0.5623, 0], ["Si", "8j", 0.2044, 0.7897, 0]], "relaxed_in": "r²SCAN", "before_relaxation": {"source": "a guess, made by putting other elements into another crystal's structure, and relaxing or resizing it with learned potentials", "space_group": "Ibam", "cell": {"a": 7.814, "b": 16.666, "c": 5.121}, "sites": [["Sc", "8j", 0.1185, 0.1427, 0], ["Mo", "8g", 0, 0.3095, 0.25], ["Mo", "8j", 0.2452, 0.4375, 0], ["Si", "4a", 0, 0, 0.25], ["Si", "8j", 0.0808, 0.563, 0], ["Si", "8j", 0.2048, 0.7891, 0]]}}, "values": {"formation_energy_eV_per_atom": -0.654, "energy_above_hull_meV_per_atom": 33, "cohesive_energy_eV_per_atom": 5.56, "band_gap_eV": 0.0, "states_at_fermi_level_per_eV_per_atom": 0.46, "unenhanced_sommerfeld_coefficient_mJ_per_K2_per_mol_of_atoms": 1.09, "density_g_per_cm3": 6.11, "volume_Å3_per_atom": 15.17, "magnetic_order": "none", "dimensions_of_bonding": 3, "is_polar": false, "nearest_neighbours_Å": {"Si–Si": 2.41, "Mo–Si": 2.45, "Mo–Mo": 2.56, "Sc–Si": 2.71}, "neighbours": {"Sc": "7 Si at 2.71 to 2.88 Å, 7 Mo (2 at 3.07, 3 at 3.21 and 2 at 3.34 Å) and 2 Sc at 3.17 Å", "Mo1": "4 Mo (2 at 2.56 and 2 at 3.16 Å), 6 Si (2 at 2.57, 2 at 2.63 and 2 at 2.66 Å) and 4 Sc (2 at 3.21 and 2 at 3.34 Å)", "Mo2": "7 Si at 2.45 to 2.88 Å, 3 Sc (2 at 3.07 and 1 at 3.21 Å) and 4 Mo (2 at 3.16 and 2 at 3.29 Å)", "Si1": "2 Si at 2.56 Å, 4 Mo at 2.57 Å and 4 Sc at 2.85 Å", "Si2": "3 Si (1 at 2.41 and 2 at 2.84 Å), 6 Mo at 2.45 to 2.88 Å and 1 Sc at 2.71 Å", "Si3": "5 Mo (1 at 2.50, 2 at 2.63 and 2 at 2.66 Å), 4 Sc (1 at 2.78, 1 at 2.82 and 2 at 2.88 Å) and 2 Si at 2.97 Å"}, "lowest_mixture_of_other_formulas": [{"formula": "Sc2Mo3Si4", "space_group": "Pnma", "share_of_atoms": 0.818, "formation_energy_eV_per_atom": -0.745, "structure_is_from": "the Materials Project"}, {"formula": "Mo5Si3", "space_group": "I4/mcm", "share_of_atoms": 0.104, "formation_energy_eV_per_atom": -0.399, "structure_is_from": "the Materials Project"}, {"formula": "MoSi2", "space_group": "I4/mmm", "share_of_atoms": 0.078, "formation_energy_eV_per_atom": -0.471, "structure_is_from": "the Materials Project"}], "energy_above_that_mixture_meV_per_atom": 33}, "notes_on_the_results": {"notes": ["The relaxed crystal is itself among the listed phases, one built by analogy with a form of Sc₂Cr₄Si₅.", "No lower state came from starting with parallel or opposed spins."]}, "run_times": {"relaxation_and_ground_state": ["The learned potential PET-MAD, first guess at the structure, which DFT may not use (22 atoms): 12 s on 4 vCPUs (AMD EPYC).", "r²SCAN single point, 2 runs (22 atoms): 11 s (120 k-points, light settings) and 15 s (36 k-points, spin-polarised) on 4 vCPUs (AMD EPYC).", "r²SCAN single point, 11 runs: from 9 s to 81 s (both of those: 22 atoms, 120 k-points, spin-polarised, light settings) on 16 vCPUs (Intel Xeon), summing to 4.9 min.", "r²SCAN relaxation (22 atoms, 135 k-points, 5 steps): 22 s on 16 vCPUs (Intel Xeon).", "r²SCAN single point with band energies (22 atoms, 135 k-points, bands at 136 k-points): 40 s on 16 vCPUs (Intel Xeon).", "Together these used 98 vCPU-minutes."]}}